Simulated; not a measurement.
{"material": "amorphous SiO₂/largely crystalline HfO₂ with an oxide layer of 50% Ba and 50% Ga", "family": "dipole layers between amorphous silica and largely crystalline hafnia", "design": {"dopant": "Ga", "codopant": "Ba", "share": 50}, "added_cations_1e14_per_cm2": {"Ba": 3.63, "Ga": 3.63}, "method": "Learned potentials made this structure. NEP89 quenched the two films, and PET-MAD relaxed them, and then, with every mass set to 25 u, melted the middle of the stack at 5000 K, held it at 3200 K for 4.5 ps, cooled it to 1400 K in 9 ps and then to 100 K, and relaxed it. r²SCAN at 500 eV (PAW, Γ point, dipole correction) then relaxed it for up to 12 steps, towards 0.12 eV/Å. Atoms tagged 0 stayed where the potentials put them, and those tagged 2 moved as one body. The undoped stacks' and crystalline oxides' values were calculated beforehand in the DFT code, with the same PAW files. A threshold shift is the vacuum step of a blank, which is the same stack with a layer of HfO₂, less this stack's.", "check_against_measurements": "This method missed its check: for six elements, differences between mean shifts were 0.32 V off, where 0.25 was allowed and predicting no change gives 0.44. That supports a large change's direction, and not its size. The other quantities are unchecked. No measured shift was compared for Ba. No measured shift was compared for Ga.", "limits": "There is no silicon channel, gate metal or fixed charge, and the layer was put at the interface by hand. The potentials have no explicit long-range electrostatics. PET-MAD's energies favour large dipoles more than r²SCAN's do, so it probably exaggerates differences between layers. The slab's free faces can set its gap. The melt's height is fixed by an assumed volume for each oxide, which the added thickness mostly repeats.", "note": "This is one small glass. Its step scatters from glass to glass by 0.6 to 1.2 V, depending on the layer, so only the mean of many is a prediction. A state's shares are as the DFT code divides it among the atoms, and another division would give other shares.", "zero_of_the_shifts": "The blank only adds HfO₂ to HfO₂, which should shift nothing, yet its vacuum step lies 0.26 ± 0.05 V from that of the stack with no layer, for an unknown cause. So the zero of these shifts is unsure by about that much, and those from the blank were mostly more negative than the measured ones.", "threshold_shift_of_all_cells_V": {"mean": -0.695, "standard_error": 0.082, "cells": 128, "mean_from_the_stack_with_no_layer": -0.43}, "r2SCAN": {"vacuum_step_hafnia_less_silica_eV": -1.578, "slab_gap_eV": 3.929, "highest_filled_state_shares": {"Si": 0.02, "O": 0.93, "Hf": 0.04, "Ga": 0.0, "Ba": 0.01}, "lowest_empty_state_shares": {"Si": 0.03, "O": 0.54, "Hf": 0.23, "Ga": 0.17, "Ba": 0.04}, "threshold_shift_V": -0.514, "largest_force_left_eV_per_angstrom": 0.031, "dopants": {"Ba": {"effective_coordination_number": 5.7, "oxygen_bond_angstrom": 2.744, "share_of_its_oxygens_on_Si": 0.58, "share_of_its_oxygens_on_Hf": 0.38}, "Ga": {"effective_coordination_number": 3.84, "oxygen_bond_angstrom": 1.857, "share_of_its_oxygens_on_Si": 0.43, "share_of_its_oxygens_on_Hf": 0.5}}, "Si_O_Si_bridges": 43, "oxygens_on_one_Si": 10, "O_O_bonds": 0}, "structure_from_the_learned_potentials": {"cell_angstrom": [10.5, 10.5, 29.0], "elements": "Si O Si Si Si O O O O Si O O Si O O O O O Si O O Si O O Si Si O Si O Si O O O O Si O O Si O Si O O O Si Si O Si Si Si O Si O O O Si O O O O O O O O Si O O O O O Si O O O Hf Hf Hf Hf Hf Hf O Hf O Hf O O O O O Hf Hf O O O O Hf O O O Hf O O O O O Hf O O O O Hf Hf Hf Hf O O O O O O O O Hf O Hf O O O Hf O O O O Hf O O O O Hf O Hf O O Hf O O Ga Ga O O O Ba O Ba O Ba O Ga O O O Ga Ba", "tags": "111101100011101111100011001001100010010001111001001111000110010000110111121221211111212122211222211112121211212212112211112112211122112222221222111111111111111111", "positions_angstrom": [[6.466, 8.761, 11.521], [7.13, 10.25, 11.579], [6.83, 6.556, 13.358], [2.307, 7.31, 9.458], [8.864, 7.868, 6.34], [10.431, 1.896, 11.987], [1.41, 6.237, 10.268], [5.533, 2.681, 6.677], [7.373, 4.471, 6.037], [2.384, 2.802, 8.893], [4.904, 8.63, 12.098], [9.312, 3.78, 10.258], [4.501, 4.972, 11.882], [10.433, 10.126, 8.568], [4.427, 10.252, 10.388], [8.687, 1.053, 9.842], [9.299, 8.108, 10.268], [3.49, 1.96, 9.706], [8.1, 7.501, 9.447], [9.747, 3.645, 5.388], [7.304, 3.575, 8.481], [9.928, 2.061, 5.768], [6.354, 6.665, 14.864], [2.584, 10.049, 12.475], [4.35, 5.27, 8.797], [6.373, 3.944, 7.188], [2.57, 8.47, 10.566], [0.784, 9.171, 7.556], [3.167, 4.187, 8.678], [1.475, 5.725, 11.81], [0.917, 4.23, 11.81], [6.188, 0.344, 5.659], [8.029, 0.079, 7.504], [1.421, 7.861, 8.242], [0.125, 3.119, 10.955], [2.064, 2.247, 7.43], [4.922, 0.519, 8.011], [4.285, 2.714, 14.076], [10.311, 8.581, 6.419], [8.949, 4.845, 6.17], [3.718, 6.763, 8.877], [0.578, 6.552, 12.897], [3.835, 9.793, 14.737], [8.533, 4.514, 9.053], [4.786, 1.043, 9.535], [1.906, 10.106, 6.873], [2.13, 1.106, 6.296], [7.458, 1.253, 10.968], [5.07, 1.144, 6.511], [5.334, 5.141, 7.529], [2.658, 0.111, 14.086], [1.162, 10.339, 14.684], [6.126, 1.702, 10.145], [7.921, 5.884, 9.606], [7.746, 10.481, 5.898], [3.649, 1.097, 5.713], [9.071, 6.394, 5.665], [4.894, 4.911, 10.304], [4.454, 3.551, 12.651], [9.815, 1.931, 7.398], [0.899, 1.515, 5.298], [5.657, 2.063, 14.574], [9.45, 4.824, 7.727], [9.256, 0.728, 8.336], [8.181, 7.773, 7.825], [7.981, 8.925, 5.458], [3.061, 5.738, 12.206], [7.831, 2.165, 12.226], [8.751, 1.072, 5.181], [3.613, 9.368, 11.425], [6.666, 8.094, 10.068], [1.029, 2.683, 9.704], [1.76, 0.931, 20.16], [7.109, 9.086, 23.39], [5.576, 7.632, 18.261], [8.859, 6.502, 22.291], [5.356, 1.25, 22.288], [3.657, 5.071, 19.655], [5.357, 6.5, 22.292], [2.164, 9.328, 18.782], [7.129, 5.147, 19.694], [5.574, 5.963, 12.523], [10.429, 4.397, 16.267], [10.238, 0.618, 17.66], [1.856, 10.381, 23.759], [9.026, 3.154, 16.652], [0.112, 5.094, 21.812], [1.814, 6.358, 20.151], [0.108, 9.089, 23.391], [1.857, 6.5, 22.295], [0.104, 10.343, 21.806], [2.069, 3.9, 19.521], [5.255, 8.459, 16.634], [3.606, 10.338, 21.804], [0.108, 3.837, 23.393], [7.109, 2.364, 22.001], [1.855, 2.687, 23.816], [5.522, 6.369, 20.12], [8.982, 7.449, 17.413], [3.798, 1.5, 18.0], [8.88, 5.993, 20.187], [8.859, 7.938, 23.818], [9.978, 3.878, 14.251], [5.357, 10.379, 23.761], [6.945, 10.159, 19.665], [0.109, 7.619, 22.0], [6.946, 1.016, 18.149], [7.547, 8.621, 18.615], [8.856, 10.38, 23.765], [3.509, 0.121, 19.517], [8.859, 1.251, 22.29], [3.608, 9.087, 23.389], [0.245, 10.218, 19.444], [1.857, 7.94, 23.819], [4.393, 4.062, 17.886], [5.332, 3.849, 20.203], [7.11, 10.337, 21.805], [3.607, 7.613, 22.003], [5.333, 1.091, 20.2], [7.204, 3.537, 18.429], [8.053, 5.538, 13.108], [8.776, 2.053, 18.267], [0.107, 2.371, 21.998], [5.48, 2.536, 18.761], [9.131, 8.949, 16.175], [7.108, 7.613, 22.001], [8.854, 5.129, 23.762], [1.706, 7.4, 18.236], [8.876, 0.586, 19.983], [10.31, 8.35, 18.74], [5.358, 2.687, 23.815], [3.604, 5.086, 21.809], [0.301, 4.788, 19.776], [9.607, 3.239, 19.544], [7.105, 5.087, 21.807], [3.607, 2.364, 22.001], [5.356, 5.128, 23.765], [3.606, 3.835, 23.392], [8.859, 2.688, 23.818], [1.855, 1.252, 22.287], [5.084, 9.223, 19.461], [5.358, 7.938, 23.815], [7.108, 3.835, 23.39], [1.857, 5.13, 23.771], [7.262, 8.027, 12.745], [3.188, 3.092, 16.871], [10.157, 10.447, 15.768], [1.58, 7.25, 16.379], [3.863, 3.78, 15.258], [7.186, 6.246, 17.885], [6.724, 4.318, 15.737], [9.045, 0.913, 14.643], [3.659, 7.254, 14.947], [3.663, 6.675, 18.298], [10.369, 9.583, 11.794], [0.009, 5.742, 17.983], [9.686, 5.716, 13.808], [9.393, 6.116, 15.651], [3.009, 1.697, 13.934], [1.45, 3.321, 16.738], [9.286, 2.258, 13.433], [6.438, 10.134, 15.091]]}, "structure_after_r2SCAN": {"cell_angstrom": [10.5, 10.5, 29.0], "elements": "Si O Si Si Si O O O O Si O O Si O O O O O Si O O Si O O Si Si O Si O Si O O O O Si O O Si O Si O O O Si Si O Si Si Si O Si O O O Si O O O O O O O O Si O O O O O Si O O O Hf Hf Hf Hf Hf Hf O Hf O Hf O O O O O Hf Hf O O O O Hf O O O Hf O O O O O Hf O O O O Hf Hf Hf Hf O O O O O O O O Hf O Hf O O O Hf O O O O Hf O O O O Hf O Hf O O Hf O O Ga Ga O O O Ba O Ba O Ba O Ga O O O Ga Ba", "tags": "111101100011101111100011001001100010010001111001001111000110010000110111121221211111212122211222211112121211212212112211112112211122112222221222111111111111111111", "positions_angstrom": [[6.488, 8.717, 11.474], [7.112, 10.216, 11.572], [6.989, 6.454, 13.248], [2.298, 7.278, 9.438], [8.864, 7.868, 6.34], [10.484, 1.804, 11.885], [1.45, 6.146, 10.209], [5.533, 2.681, 6.677], [7.373, 4.471, 6.037], [2.384, 2.802, 8.893], [4.923, 8.536, 12.017], [9.316, 3.77, 10.26], [4.621, 4.876, 11.813], [10.433, 10.126, 8.568], [4.431, 10.184, 10.31], [8.67, 1.048, 9.827], [9.319, 8.09, 10.267], [3.476, 1.943, 9.72], [8.129, 7.486, 9.434], [9.747, 3.645, 5.388], [7.304, 3.575, 8.481], [9.928, 2.061, 5.768], [6.642, 6.49, 14.79], [2.675, 10.05, 12.404], [4.35, 5.27, 8.797], [6.373, 3.944, 7.188], [2.548, 8.405, 10.582], [0.784, 9.171, 7.556], [3.167, 4.187, 8.678], [1.576, 5.626, 11.74], [0.985, 4.145, 11.765], [6.188, 0.344, 5.659], [8.029, 0.079, 7.504], [1.421, 7.861, 8.242], [0.133, 3.076, 10.909], [2.064, 2.247, 7.43], [4.922, 0.519, 8.011], [4.484, 2.637, 13.953], [10.311, 8.581, 6.419], [8.949, 4.845, 6.17], [3.718, 6.763, 8.877], [0.725, 6.483, 12.83], [4.03, 9.694, 14.603], [8.537, 4.505, 9.052], [4.775, 1.027, 9.532], [1.906, 10.106, 6.873], [2.13, 1.106, 6.296], [7.455, 1.214, 10.955], [5.07, 1.144, 6.511], [5.334, 5.141, 7.529], [2.846, 0.041, 14.01], [1.364, 10.256, 14.603], [6.106, 1.675, 10.169], [7.936, 5.876, 9.609], [7.746, 10.481, 5.898], [3.649, 1.097, 5.713], [9.071, 6.394, 5.665], [4.998, 4.889, 10.242], [4.624, 3.418, 12.499], [9.815, 1.931, 7.398], [0.899, 1.515, 5.298], [5.838, 1.958, 14.469], [9.45, 4.824, 7.727], [9.256, 0.728, 8.336], [8.181, 7.773, 7.825], [7.981, 8.925, 5.458], [3.163, 5.601, 12.12], [7.87, 2.111, 12.21], [8.751, 1.072, 5.181], [3.647, 9.304, 11.363], [6.686, 8.08, 10.017], [1.001, 2.677, 9.634], [2.141, 0.676, 19.905], [7.482, 8.817, 23.13], [5.895, 7.401, 18.024], [9.232, 6.233, 22.031], [5.73, 0.982, 22.029], [4.015, 4.831, 19.398], [5.73, 6.231, 22.032], [2.518, 9.087, 18.506], [7.492, 4.913, 19.443], [5.653, 5.873, 12.524], [10.758, 4.237, 16.028], [10.563, 0.421, 17.468], [2.229, 10.112, 23.5], [9.427, 2.95, 16.49], [0.485, 4.825, 21.552], [2.174, 6.109, 19.892], [0.482, 8.82, 23.131], [2.23, 6.232, 22.036], [0.478, 10.074, 21.547], [2.424, 3.664, 19.23], [5.506, 8.322, 16.465], [3.979, 10.069, 21.545], [0.482, 3.568, 23.133], [7.482, 2.095, 21.741], [2.229, 2.418, 23.556], [5.868, 6.117, 19.874], [9.289, 7.243, 17.203], [4.142, 1.279, 17.741], [9.237, 5.783, 19.927], [9.232, 7.669, 23.558], [10.055, 3.761, 14.08], [5.73, 10.11, 23.501], [7.298, 9.924, 19.415], [0.482, 7.35, 21.741], [7.31, 0.781, 17.899], [7.876, 8.384, 18.379], [9.229, 10.111, 23.505], [3.869, -0.134, 19.236], [9.232, 0.982, 22.03], [3.982, 8.818, 23.129], [0.609, 9.98, 19.214], [2.231, 7.672, 23.559], [4.76, 3.836, 17.651], [5.683, 3.595, 19.961], [7.483, 10.068, 21.545], [3.98, 7.344, 21.743], [5.692, 0.844, 19.936], [7.548, 3.303, 18.189], [8.226, 5.513, 12.848], [9.12, 1.85, 18.084], [0.481, 2.102, 21.738], [5.83, 2.298, 18.516], [9.4, 8.757, 15.976], [7.482, 7.344, 21.742], [9.228, 4.86, 23.502], [2.037, 7.158, 17.991], [9.232, 0.356, 19.761], [10.663, 8.133, 18.498], [5.731, 2.418, 23.555], [3.977, 4.817, 21.549], [0.653, 4.543, 19.524], [9.902, 3.031, 19.396], [7.479, 4.818, 21.547], [3.98, 2.095, 21.742], [5.729, 4.859, 23.505], [3.98, 3.566, 23.132], [9.233, 2.419, 23.558], [2.228, 0.984, 22.027], [5.444, 8.973, 19.251], [5.731, 7.669, 23.556], [7.481, 3.566, 23.13], [2.231, 4.861, 23.512], [7.289, 7.976, 12.688], [3.497, 2.916, 16.666], [10.358, 10.298, 15.629], [1.856, 6.952, 16.143], [4.103, 3.756, 15.083], [7.499, 6.01, 17.661], [7.055, 4.138, 15.565], [9.213, 0.732, 14.494], [3.942, 7.115, 14.746], [4.006, 6.429, 18.037], [10.452, 9.501, 11.84], [0.333, 5.514, 17.756], [9.814, 5.61, 13.651], [9.606, 5.944, 15.492], [3.193, 1.631, 13.894], [1.76, 3.142, 16.488], [9.373, 2.133, 13.338], [6.637, 10.029, 14.955]]}, "run_times": ["melt and quench of 2 cells with the learned potential PET-MAD, 64 runs (162 atoms): 2,363 to 5,085 s each on 4 vCPUs (AMD EPYC, Intel Xeon).", "r²SCAN relaxation, 128 runs (162 atoms): 105 to 721 s each on 16 vCPUs (AMD EPYC, Intel Xeon).", "HSE06 single point, 4 runs (162 atoms): 420 to 1,134 s each on 16 vCPUs (AMD EPYC, Intel Xeon)."]}